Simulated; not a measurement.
{"step": "Ru(acac)2(CO)2* → Ru(acac)(CO)2* + acac*", "covered_by": "CH3*, 7 in the cell, or 4.1 a nm²", "abbreviations": {"acac": "acetylacetonate, C5H7O2"}, "face": "Ru(10-15)", "about": "Part of a network of reactions for the thermal atomic layer deposition of Ru on itself. The slab was cut from the crystal at rev-vdW-DF2's lattice (a = 2.711, c = 4.276 Å), and is 7.2 Å thick, with its lowest 50% of atoms held. It has narrow (0001) terraces, between steps of both close-packed sorts. In rev-vdW-DF2's tests of this slab with Cl, CO and an adatom, a finer k-mesh than the energies' moved an energy of adsorption by up to 0.01 eV (0.6%), a wider cell (where the site was the same) by 0.01 eV (0.6%), and more held layers by 0.13 eV (7.0%), where the percentages are of those energies' mean size.", "method": "Plane-wave PAW DFT in our DFT code. rev-vdW-DF2 made the structures and vibrations, from starts that learned potentials proposed, and r²SCAN+rVV10, optB88-vdW and RPBE are single points on those structures. optB88-vdW is close kin to rev-vdW-DF2, so their agreement shows little. RPBE has no dispersion, so it binds large fragments too weakly, to the slab and to each other. A star marks what is adsorbed. Energies are electronic, with no zero-point energy unless they say so. PET-MAD ran with D3 dispersion. The slab is Ru100, with its lowest 50 atoms held, in a cell of 1.69 nm² by 27.5 Å, with a dipole correction. Its k-mesh is 2×2 shifted for structures and 2×2 shifted for energies, which are extrapolated from a Gaussian smearing of 0.2 eV. Each energy had a search for lower electronic states. rev-vdW-DF2's also tested for a magnet, and the other methods have spin only where it found one. In a bond or a structure the slab's atoms are marked (s) and the layer's (l), and z is from the slab's highest atom under the layer alone. Atoms count as bonded within 1.22 times the sum of their covalent radii plus 0.1 Å, and hollows of different stacking aren't told apart. Wavenumbers are with the slab held still, so by the reduced mass the stretch of a bond to one of its atoms is too low, by up to about half where that atom is much the lighter. The layer is held still too, so the stretch of a heavy atom's bond to one of its light atoms can be several times too low. The layer's copies are spectators, and whatever the equation names is added to them. Every structure has that same count, which stay whole on the slab but are arranged anew, and its energy is taken against the layer alone, as its own search arranged it, which needn't be the lowest way. What is added can squeeze the spectators into the rest of a small cell, which can cost more than on a wide face at this coverage. Only a metal atom that is added, bare or in a complex, may bond to spectators, and not if one of its ligands is their like. Any other bond to one counts as another species, and so as another step. Whether such a layer would form, or last at a process's temperature, isn't tested here. Each reactant and product is at its lowest found, in a cell of its own with the whole layer. But Ru(acac)2(CO)2* was sought by landing the free molecule, so a lower form may lie behind a barrier. A path may pass through such a form, and the values still count from the given one.", "the_layer_alone_in_rev-vdW-DF2": {"copies_by_their_bonds": {"C to 2 Ru; H to 1 Ru": 2, "C to 2 Ru": 2, "C to 3 Ru": 2, "C to 1 Ru": 1}}, "search": "The learned potential PET-MAD began 32 scans, tried tops in 96 further arrangements of the spectators, and refined the lowest. A further search put DFT's top on the clean face among the spectators. DFT tried only the lowest few paths, and a lower one may exist. Moves between sites, of the spectators too, are taken to be faster than the step.", "known_errors": ["Against 15 barriers of small molecules on Ru, Rh, Ir and NiAl, derived from measurements (three are those of functionals that match molecular beams, one of them RPBE), the mean absolute error was 0.41 eV (46% of the mean size) in rev-vdW-DF2, 0.50 (55%) in r²SCAN+rVV10, 0.35 (39%) in optB88-vdW and 0.16 (18%) in RPBE. On average rev-vdW-DF2 put the 7 from the gas 0.56 eV (77%) too low, the 5 splittings on the surface 0.29 eV (31%) too low and the 3 recombinations 0.28 eV (22%) too high. In rev-vdW-DF2, 29 differences between them of over 0.2 eV (0.87 on average) were 58% off, and 86% had the right sign. So rev-vdW-DF2 missed our pass mark (0.2 eV and 25%, with differences under 50% off and 85% right in sign). RPBE met it. Trends between faces are barely tested. No measured case had a halogen, a precursor or a large ligand, or was on Mo or a silicide.", "In all 26 whole reactions that were checked against tabulated enthalpies (of metal halides, carbonyls and RuO₄), all four methods put the way from the gaseous precursor to the film too far uphill, by a mean 1.6 to 1.9 eV a molecule (47% to 57% of the mean size). Their spread doesn't show this error, and how it's shared among the steps is unknown.", "That check is of clean faces. Among spectators only two values were checked, water's binding among O on Ru and CO's barrier to burning among O on Rh (with 0.44 of a layer, against the measured 0.5), and the mean absolute error was 0.18 eV (20% of the mean size) in rev-vdW-DF2, 0.33 (37%) in r²SCAN+rVV10, 0.18 (21%) in optB88-vdW and 0.27 (30%) in RPBE. These are too few for a pass.", "A lower arrangement may exist. A fragment that is no step's reactant has seldom had such a start.", "Of 161 random states and tops on covered faces, a search twice as long from another seed found one lower by over 0.1 eV for 29 (18%), by 1.12 eV at most, and only a higher one for 25. It found one for 1 of the 2 that had none.", "In 14 random cases with no spin in the narrower cells, VASP's r²SCAN+rVV10 gave the saddles' heights over their two ends within 0.008 eV of this program's on average (1.0% of their mean size), and 0.04 eV at worst."], "outcome": "The top is a saddle that was converged on DFT's forces, with a negative curvature along its mode. DFT relaxations from its two sides gave the structures before and after it. Those could stop at 0.05 eV/Å, so either may be a shelf and no true minimum. It's the highest point of a path of several stages, not all of which DFT followed. The reactants are still whole on both sides of this saddle, so it only changes how they're bound. A further search went on from there towards the products, and its top lies 0.34 eV lower in rev-vdW-DF2.", "top_above_the_reactants_eV": {"covered": {"rev-vdW-DF2": 0.65, "r²SCAN+rVV10": 0.54, "optB88-vdW": 0.58, "RPBE": 1.24, "range": "0.70 eV, 93% of their mean size (0.11 eV without RPBE)"}, "clean": {"rev-vdW-DF2": 0.28, "r²SCAN+rVV10": 0.12, "optB88-vdW": 0.22, "RPBE": 0.6}}, "top_above_the_free_molecule_eV": {"covered": {"rev-vdW-DF2": -1.96, "r²SCAN+rVV10": -2.69, "optB88-vdW": -1.96, "RPBE": 2.76, "range": "5.45 eV, 233% of their mean size (0.73 eV without RPBE)", "signs": "differ, but only by RPBE's"}, "clean": {"rev-vdW-DF2": -3.34, "r²SCAN+rVV10": -4.15, "optB88-vdW": -3.31, "RPBE": 0.25}}, "rise_of_the_top_from_the_clean_face_eV": {"rev-vdW-DF2": 1.38, "r²SCAN+rVV10": 1.46, "optB88-vdW": 1.36, "RPBE": 2.51, "range": "1.15 eV, 69% of their mean size (0.10 eV without RPBE)", "signs": "agree"}, "rates": {"about": "By transition-state theory, at kT/h over the highest in free energy of the top and the two sides, with no tunnelling, diffusion or count of equivalent paths. Where two fragments meet, a constant is per site, and is to be multiplied by both coverages. The adsorbate's atoms vibrate harmonically on a rigid slab, with imaginary modes and those under 50 cm⁻¹ raised to that, which understates the entropy of what is loosely bound. They leave out the layer's own vibrations and the entropy of its arrangements. The products apart have no energy here, so no rise to them is counted.", "°C": [200, 300, 400], "forward": {"rev-vdW-DF2_zero_point_change_to_the_top_eV": -0.02, "rev-vdW-DF2_prefactor_over_the_top_at_300_°C_per_s": "1.1e+12", "log10_rate_constant_per_s": {"rev-vdW-DF2": [5.3, 6.5, 7.3], "r²SCAN+rVV10": [6.4, 7.4, 8.1], "optB88-vdW": [6.0, 7.1, 7.8], "RPBE": [-1.0, 1.3, 2.9], "range": [7.4, 6.1, 5.2], "range_without_RPBE": [1.1, 0.9, 0.8]}}, "from_the_gas": {"about": "Of an ideal gas that is trapped at every collision, and then either leaves or takes this step, on 15 sites a nm². It assumes a free way to where the path begins, which may be a ready hole in the layer, so the real chance may be orders of magnitude lower.", "collisions_per_site_and_s_at_10_Pa": [4300.0, 3900.0, 3600.0], "log10_chance_per_collision_if_the_way_in_is_free": {"rev-vdW-DF2": [0.0, 0.0, 0.0], "r²SCAN+rVV10": [0.0, 0.0, 0.0], "optB88-vdW": [0.0, 0.0, 0.0], "RPBE": [-38.9, -33.9, -30.3], "range": [38.9, 33.9, 30.3], "range_without_RPBE": [0.0, 0.0, 0.0]}}}, "in_rev-vdW-DF2": {"apart": {"Ru(acac)2(CO)2*": "Ru to 2 Ru; C to 1 Ru (×3); O to 1 Ru (×3); C to 3 Ru"}, "along_the_path": {"before": {"eV_against_the_top_on_the_structures_mesh": -0.08, "parting_Ru1–O7_Å": 2.24, "bonded": "Ru to 1 Ru; C to 1 Ru (×5); O to 1 Ru (×4); C to 2 Ru"}, "top": {"eV_against_the_top_on_the_structures_mesh": 0.0, "parting_Ru1–O7_Å": 2.26, "bonded": "Ru to 1 Ru; C to 2 Ru; O to 1 Ru (×4); C to 1 Ru (×4)"}, "after": {"eV_against_the_top_on_the_structures_mesh": -0.04, "parting_Ru1–O7_Å": 2.23, "bonded": "Ru to 1 Ru; C to 2 Ru (×2); O to 1 Ru (×3); C to 1 Ru (×3); O to 2 Ru"}}, "at_the_top": {"bonds_to_the_slab_Å": {"Ru1–Ru(s)": [3.01], "C6–Ru(s)": [2.45, 2.46], "O7–Ru(s)": [2.07], "C8–Ru(s)": [2.21], "O15–Ru(s)": [2.16], "C22–Ru(s)": [2.2], "C24–Ru(s)": [2.13], "O29–Ru(s)": [2.1], "C30–Ru(s)": [2.03], "O31–Ru(s)": [2.18]}, "own_bonds_Å": {"C2–C6": 1.51, "Ru1–O7": 2.26, "C6–O7": 1.35, "C6–C8": 1.44, "C8–C10": 1.43, "C10–C11": 1.51, "C10–O15": 1.29, "C16–C20": 1.51, "Ru1–O21": 2.28, "C20–O21": 1.26, "C20–C22": 1.45, "C22–C24": 1.49, "C24–C25": 1.51, "Ru1–O29": 2.07, "C24–O29": 1.37, "Ru1–C30": 1.91, "C30–O31": 1.25, "Ru1–C32": 1.82, "C32–O33": 1.16}, "bader_charge_e": -1.49, "bader_charges_e": {"Ru1": 1.03, "C2": 0.03, "C6": 0.49, "O7": -1.05, "C8": -0.14, "C10": 0.72, "C11": 0.01, "O15": -1.1, "C16": 0.01, "C20": 0.83, "O21": -1.12, "C22": -0.17, "C24": 0.43, "C25": 0.03, "O29": -1.01, "C30": 0.52, "O31": -1.1, "C32": 0.95, "O33": -1.12}, "work_function_eV": {"the_layer_alone": 4.22, "with_it": 4.17}, "wavenumbers_cm-1": "50i 57 65 74 84 90 96 109 112 125 140 156 165 175 187 190 203 208 212 229 236 241 247 271 283 285 332 335 372 386 396 396 422 450 462 472 488 495 504 512 532 546 563 594 625 666 669 803 812 858 862 883 922 959 963 976 977 991 996 1008 1011 1116 1128 1169 1205 1215 1270 1324 1333 1337 1347 1349 1363 1406 1408 1412 1413 1416 1423 1425 1427 1429 1434 1522 1944 2901 2916 2930 2943 2981 2994 2995 3002 3011 3030 3038 3041 3052 3073", "to_the_nearest_spectators_Å": ["H28–H(l) 2.03", "H14–H(l) 2.06", "H23–H(l) 2.19"], "structure_Å": "Ru1 0.00 0.00 1.76; C2 -2.98 -3.36 2.51; H3 -2.91 -3.05 3.56; H4 -3.88 -2.90 2.07; H5 -3.10 -4.46 2.46; C6 -1.73 -2.92 1.78; O7 -1.61 -1.58 1.64; C8 -0.60 -3.80 1.85; H9 -0.73 -4.69 2.46; C10 0.76 -3.44 1.59; C11 1.87 -4.13 2.35; H12 1.96 -3.63 3.32; H13 2.82 -4.04 1.80; H14 1.63 -5.19 2.53; O15 1.12 -2.44 0.85; C16 3.97 -1.26 3.66; H17 5.00 -1.05 3.36; H18 3.80 -2.35 3.70; H19 3.82 -0.87 4.68; C20 2.95 -0.58 2.77; O21 1.76 -0.97 2.84; C22 3.39 0.56 1.98; H23 4.43 0.83 2.23; C24 2.54 1.79 1.96; C25 2.88 2.84 2.99; H26 2.81 2.40 4.00; H27 3.90 3.22 2.85; H28 2.17 3.68 2.94; O29 1.20 1.68 1.70; C30 -1.52 0.88 1.01; O31 -2.60 1.25 1.52; C32 -0.59 0.42 3.44; O33 -1.03 0.72 4.47; Ru(s) -1.14 0.57 -0.96; Ru(s) -2.37 -1.75 -0.28; Ru(s) -1.11 -4.14 -0.27; Ru(s) 0.18 -1.92 -1.02; Ru(s) 3.42 -0.13 -0.10; Ru(s) 2.16 2.29 -0.07; Ru(s) -3.71 0.68 -0.27; H(l) 2.21 5.39 1.85; H(l) 0.21 -6.66 2.35; H(l) 5.65 2.18 1.01"}}, "notes": ["On the clean face, the reactants are still whole on both sides of the saddle, so it only changes how they're bound.", "In RPBE the reactant lies above the free molecule at this structure, so barriers and rates from that state mean little there."], "doubts": ["The barrier to getting through the layer from the gas has no estimate here, and may be what limits this step.", "Some of these results are doubtful; see the notes after them."], "notes_on_the_results": {"doubts": ["In rev-vdW-DF2 1 of 5 starts of Ru(acac)2(CO)2* on the clean face didn't stay as they were. The lowest of those became Ru(acac)2(CO)* + CO*, 0.40 eV below the given state, which may be short-lived."]}, "run_times": ["a search for a fragment's layers with the learned potential PET-MAD (200 atoms): 6,377 s on 16 vCPUs (Intel Xeon).", "anneals by molecular dynamics, and relaxations with a learned potential, and not DFT (128 atoms): 103 s on one shared H100.", "relaxations with a learned potential, and not DFT (128 atoms): 2 s on one shared H100.", "rev-vdW-DF2 relaxation of a slab in our DFT code, 4 runs (128 atoms): 196 to 551 s each on 16 vCPUs (AMD EPYC, Intel Xeon).", "rev-vdW-DF2 single point on a slab in our DFT code, with a search for lower electronic states, 4 runs (128 to 161 atoms): 173 to 1,949 s each on 16 vCPUs (Intel Xeon).", "a search for a fragment's poses with the learned potential PET-MAD (133 atoms): 3,093 s on 16 vCPUs (AMD EPYC).", "a search for a step's saddles with the learned potential PET-MAD, 4 runs (133 to 161 atoms): 2,550 to 4,830 s each on 16 vCPUs (AMD EPYC, Intel Xeon).", "a search for a fragment's poses among spectators with the learned potential PET-MAD (161 atoms): 3,377 s on 16 vCPUs (AMD EPYC).", "rev-vdW-DF2 search for a saddle and its ends in our DFT code, with the learned potential PET-MAD choosing the steps, 2 runs (161 atoms): 2,685 to 7,027 s each on 16 vCPUs (AMD EPYC, Intel Xeon).", "r²SCAN+rVV10 single point on a slab in our DFT code, with a search for lower electronic states, 2 runs (128 to 161 atoms): 937 to 1,259 s each on 16 vCPUs (Intel Xeon).", "optB88-vdW single point on a slab in our DFT code, with a search for lower electronic states, 2 runs (128 to 161 atoms): 145 to 288 s each on 16 vCPUs (Intel Xeon).", "RPBE single point on a slab in our DFT code, with a search for lower electronic states, 2 runs (128 to 161 atoms): 102 to 307 s each on 16 vCPUs (Intel Xeon).", "rev-vdW-DF2 force constants of an adsorbate by finite differences in our DFT code, 6 runs (161 atoms): 1,426 to 3,582 s each on 16 vCPUs (AMD EPYC, Intel Xeon)."]}